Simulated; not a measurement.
{"formula": "Mg4SnS6", "space_group": "Cc", "property": "spin–orbit splittings at the band edges", "method": {"name": "r²SCAN with spin–orbit coupling", "program": "dft", "known_error": "In our tests on 11 semiconductors with no atom heavier than tellurium, r²SCAN's split-off energies were typically 5% under the measured ones (in Carrier and Wei, arXiv:cond-mat/0403409), while its gaps are usually too narrow, and its spin splittings have had only one test against measurement (Sakano et al., arXiv:1205.3005)."}, "notes": ["The bands, and so the gap, were made self-consistent with spin–orbit coupling, with no atom moved.", "Coordinates of k are in the reciprocal axes of the conventional cell.", "The remaining notes are on the crystal's structure and ground state.", "The gap in r²SCAN is typically 20 to 30% too narrow, by our tests."], "structure": {"cell": {"a": 11.871, "b": 7.165, "c": 12.551, "beta": 107.29}, "sites": [["Mg", "4a", 0, 0.0427, 0], ["Mg", "4a", 0.1518, 0.3853, 0.5373], ["Mg", "4a", 0.1878, 0.1742, 0.8363], ["Mg", "4a", 0.3432, 0.2374, 0.1817], ["Sn", "4a", 0.4273, 0.2707, 0.7585], ["S", "4a", 0.0393, 0.2149, 0.6472], ["S", "4a", 0.115, 0.1542, 0.3804], ["S", "4a", 0.1665, 0.2759, 0.0194], ["S", "4a", 0.3131, 0.4936, 0.3158], ["S", "4a", 0.3603, 0.2561, 0.5637], ["S", "4a", 0.3671, 0.0046, 0.3311]], "relaxed_in": "r²SCAN", "starting_structure": "a calculated one from the Alexandria database"}, "values": {"r²SCAN_gap_without_the_coupling_eV": 2.84, "r²SCAN_gap_with_the_coupling_eV": 2.83, "valence_top_at": "near k = (0.29, 0, −0.04)", "conduction_bottom_at": "Γ", "valence_spin_splitting_meV": 4, "conduction_spin_splitting_meV": 0, "conduction_spin_splitting_coefficient_α_eV_Å": 0.07}, "ground_state": {"method": "r²SCAN", "program": "dft", "energy_above_hull_meV_per_atom": 109, "magnetic_order": "none"}, "notes_on_the_results": {"notes": ["Without the coupling, neither edge is a threefold level that lies clear of the other bands, so no split-off energy is given.", "Spins at the valence edge: the band's two branches lie 4.3 meV apart. The edge lies 0.157 Å⁻¹ from Γ, where time reversal makes them meet, and 20 meV higher than the band there. That is more than the splitting, so the edge has been moved by something else, and no linear coefficient describes it. Close to Γ the band's branches part by 2αk, with α of 0.07 eV Å along [0 1 0], under 0.05 roughly along [3 0 −2], and next to nothing at right angles to both, which doesn't count as the edge's.", "Spins at the conduction edge: the band's two branches lie within 1 meV of each other. Near Γ they part by 2αk, with a linear coefficient α of 0.07 eV Å roughly along [2 0 3], under 0.05 along [0 1 0], and next to nothing at right angles to both. The spins circle round the point at right angles to k, in Rashba's pattern. Their component along any one axis makes up at most 70% of their squared length, with each direction of k weighted by its splitting squared. Rashba's pattern makes up 94% of the spins' squared length, with the same weights."]}, "run_times": {"this_property": ["r²SCAN+SOC single point with band energies (22 atoms, 24 k-points, with a search for the band edges over many further k-points): 1.7 min on 16 vCPUs (AMD EPYC)."]}}